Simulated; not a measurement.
{"material": "amorphous Ta₇₉Ti₂₁ oxide", "family": "optical oxide films and glasses", "design": {"base": "Ta", "second": "Ti", "second_percent": 21, "third": null, "third_percent": 0, "fourth": null, "fourth_percent": 0}, "nominal_atomic_percent": {"O": 70.54, "Ta": 23.27, "Ti": 6.19}, "method": "One cell of this glass, which learned potentials quenched from the melt and DFT then relaxed. One cell's values scatter about the glass's. Springs kept the hot anions from pairing. So fast a quench leaves more disorder than a real glass has, and the composition may really crystallise or unmix. VASP then calculated the cells in r²SCAN+rVV10 at one k-point, without spin. A cell counts as relaxed if no force is over 0.15 eV/Å. A learned potential proposes how the ions follow a strain or a field, and directions in which it slides are pinned. That can leave one cell's modulus a fifth too high. The moduli are Voigt's averages, an upper bound. Neighbours are counted within 1.32 times the cation's usual distance to its three nearest anions, and their means are over the cations. The mean bond length averages each kind of bond's median. The formation energy is from the elements' crystals and molecules, whose runs had their own cutoff and k-meshes, with no correction. The electrons' responses are plain r²SCAN's. The spectrum is of independent electrons on a finer mesh, with the empty bands raised by HSE06's shift. Tauc's line is fitted where α is 30,000 to 200,000 per cm, and no gap is given where it ends well below the cells' lowest transitions. The index is at 633 nm, from ε∞ in a finite field, with that spectrum's dispersion.", "check_against_measurements": {"summary": "Against measurements on dense films and bulk glasses of oxides and oxynitrides, this method's mean error, and its root-mean-square error in a change, were: density 1% low and 5% (45 cases); Young's modulus 18% low and 21% (29 cases); index 1% high and 3% (34 cases); dielectric constant κ 3% low and 37% (76 cases); Tauc gap 13% low and 23% (31 cases, and 1 with no value). Over amorphous materials of all sorts, they were 1% high and 2% for 50 bond lengths, and 1% high and 13% for 53 coordination numbers. No formation energy or thermal conductivity was compared.", "properties": {"density": {"bar": "met", "least_change_taken_as_resolved": "12%"}, "Young's modulus": {"bar": "missed, with an error in a change of 21% (23% among films), against a bar of 11% and 64% for predicting no change", "least_change_taken_as_resolved": "26%"}, "refractive index": {"bar": "missed, with an error in a change of 4.1% among films, against a bar of 3.5% and 19% for predicting no change", "least_change_taken_as_resolved": "7%"}, "dielectric constant κ": {"bar": "missed, with an error in a change of 37% (45% among films), against a bar of 15% and 90% for predicting no change", "least_change_taken_as_resolved": "57%"}, "Tauc gap": {"bar": "missed, with an error in a change of 23%, against a bar of 9% and 39% for predicting no change", "least_change_taken_as_resolved": "26%"}, "mean bond length": {"bar": "missed, with an error in a change of 2.7% among films, against a bar of 2% and 22% for predicting no change", "least_change_taken_as_resolved": "4%"}, "mean coordination number": {"bar": "missed, with an error in a change of 13% (15% among films), against a bar of 10% and 69% for predicting no change", "least_change_taken_as_resolved": "17%"}}}, "atoms_in_the_cell": {"O": 69, "Ta": 22, "Ti": 7}, "density_g_per_cm3": 7.005, "youngs_modulus_gpa": 97.262, "mean_coordination": 5.69, "mean_bond_length_angstrom": 1.957, "formation_energy_ev_per_atom": -3.082, "static_dielectric_constant": 20.723, "refractive_index": 2.193, "tauc_gap_ev": 4.405, "bulk_modulus_gpa": 87.882, "shear_modulus_gpa": 36.966, "electronic_dielectric_constant": 4.593, "hse06_gap_between_levels_at_gamma_ev": 4.523, "failures": [], "structure_from_the_learned_potential": {"cubic_cell_side_angstrom": 10.918, "positions_angstrom": {"O": [[6.483, 2.423, 5.475], [8.008, 10.583, 1.58], [5.028, 2.513, 2.239], [9.903, 8.421, 9.313], [1.84, 0.448, 4.148], [10.516, 10.224, 7.053], [6.42, 5.377, 2.87], [2.472, 10.345, 6.975], [0.601, 6.849, 3.621], [7.986, 3.78, 9.177], [5.711, 7.386, 0.912], [1.081, 9.065, 5.038], [4.143, 8.391, 10.205], [9.591, 0.722, 4.728], [5.116, 7.778, 8.181], [5.371, 4.884, 5.312], [10.787, 7.903, 1.226], [8.575, 1.873, 6.921], [1.483, 1.515, 1.284], [7.035, 1.196, 10.252], [9.313, 5.422, 7.923], [7.567, 7.625, 8.443], [2.134, 4.522, 0.916], [7.707, 9.443, 6.768], [6.893, 9.334, 10.173], [8.147, 4.264, 1.052], [4.287, 1.851, 10.879], [0.618, 5.753, 6.133], [5.12, 10.14, 1.233], [4.047, 10.711, 8.928], [7.99, 4.297, 5.473], [7.466, 1.446, 3.576], [9.281, 8.74, 3.535], [3.593, 4.566, 2.725], [1.9, 8.814, 9.233], [7.083, 9.888, 4.082], [2.653, 7.741, 6.878], [5.875, 4.699, 7.836], [9.6, 1.178, 9.292], [10.595, 10.593, 2.533], [0.257, 10.28, 10.83], [4.661, 0.146, 3.988], [10.888, 5.133, 1.985], [4.191, 2.718, 4.866], [6.959, 6.072, 10.11], [10.244, 3.695, 5.831], [9.395, 3.197, 3.43], [6.156, 2.11, 7.914], [9.978, 7.591, 6.399], [2.693, 7.012, 1.584], [10.9, 3.448, 10.679], [1.698, 4.101, 4.344], [4.379, 8.398, 3.194], [8.875, 6.21, 4.261], [9.717, 1.769, 1.095], [0.949, 6.389, 10.045], [3.126, 4.406, 6.442], [5.259, 4.682, 0.496], [1.572, 1.398, 9.453], [3.715, 2.3, 7.576], [4.995, 9.296, 6.295], [6.24, 7.551, 4.931], [8.34, 6.826, 1.655], [7.491, 6.343, 6.532], [1.156, 1.819, 6.309], [2.903, 6.418, 4.374], [2.471, 9.62, 1.517], [3.069, 3.68, 9.858], [1.037, 4.077, 8.138]], "Ta": [[3.943, 3.586, 0.889], [1.445, 0.036, 2.368], [3.406, 1.553, 9.257], [8.546, 2.374, 5.102], [7.875, 2.031, 8.749], [8.772, 10.552, 3.304], [5.171, 3.301, 6.786], [10.902, 1.203, 10.609], [4.077, 8.506, 1.263], [5.374, 9.329, 4.451], [1.315, 4.538, 9.937], [6.919, 5.776, 4.592], [3.467, 8.993, 8.228], [9.531, 5.542, 6.093], [9.731, 3.601, 1.665], [1.103, 10.836, 5.916], [9.332, 8.863, 7.526], [1.851, 5.672, 2.55], [1.27, 3.684, 6.244], [0.447, 8.311, 10.434], [1.557, 7.291, 5.418], [5.522, 1.772, 3.826]], "Ti": [[7.485, 5.484, 8.426], [9.787, 7.228, 2.709], [6.659, 10.7, 0.39], [6.058, 7.774, 9.925], [6.503, 8.02, 6.894], [6.969, 5.769, 1.116], [3.576, 4.55, 4.609]]}}, "structure_relaxed_by_dft": {"cubic_cell_side_angstrom": 10.871, "positions_angstrom": {"O": [[6.437, 2.409, 5.484], [7.955, 10.488, 1.584], [5.03, 2.483, 2.203], [9.896, 8.376, 9.311], [1.838, 0.427, 4.079], [10.487, 10.172, 7.033], [6.357, 5.353, 2.873], [2.459, 10.297, 6.928], [0.607, 6.79, 3.621], [7.928, 3.755, 9.151], [5.691, 7.351, 0.917], [1.084, 9.017, 4.987], [4.132, 8.336, 10.146], [9.587, 0.716, 4.732], [5.125, 7.719, 8.146], [5.384, 4.868, 5.308], [10.767, 7.876, 1.257], [8.501, 1.856, 6.929], [1.469, 1.536, 1.275], [6.973, 1.259, 10.309], [9.302, 5.389, 7.932], [7.581, 7.615, 8.405], [2.098, 4.45, 0.911], [7.704, 9.425, 6.735], [6.846, 9.359, 10.084], [8.044, 4.206, 1.032], [4.267, 1.818, 10.815], [0.638, 5.693, 6.117], [5.064, 10.093, 1.255], [4.097, 10.676, 8.838], [7.958, 4.282, 5.493], [7.448, 1.42, 3.6], [9.236, 8.686, 3.558], [3.595, 4.524, 2.694], [1.905, 8.815, 9.179], [7.022, 9.843, 4.069], [2.65, 7.699, 6.85], [5.85, 4.695, 7.821], [9.501, 1.116, 9.273], [10.532, 10.538, 2.511], [0.265, 10.258, 10.813], [4.596, 0.16, 4.007], [10.803, 5.127, 1.971], [4.168, 2.747, 4.82], [6.967, 6.086, 10.077], [10.219, 3.659, 5.811], [9.312, 3.209, 3.419], [6.016, 2.094, 7.967], [10.011, 7.552, 6.373], [2.693, 6.941, 1.587], [10.815, 3.437, 10.603], [1.698, 4.124, 4.272], [4.307, 8.372, 3.194], [8.868, 6.171, 4.255], [9.66, 1.75, 1.107], [0.983, 6.374, 10.006], [3.152, 4.444, 6.383], [5.247, 4.663, 0.456], [1.581, 1.375, 9.398], [3.607, 2.311, 7.453], [4.956, 9.276, 6.311], [6.2, 7.523, 4.925], [8.305, 6.774, 1.657], [7.498, 6.339, 6.512], [1.157, 1.807, 6.238], [2.922, 6.41, 4.336], [2.409, 9.524, 1.398], [3.084, 3.675, 9.782], [1.061, 4.04, 8.076]], "Ta": [[3.937, 3.552, 0.863], [1.43, 0.014, 2.304], [3.411, 1.558, 9.164], [8.508, 2.36, 5.106], [7.78, 2.006, 8.745], [8.733, 10.497, 3.307], [5.118, 3.309, 6.757], [10.845, 1.226, 10.545], [4.029, 8.431, 1.263], [5.315, 9.298, 4.452], [1.314, 4.523, 9.879], [6.937, 5.77, 4.57], [3.49, 8.965, 8.173], [9.516, 5.508, 6.096], [9.647, 3.586, 1.642], [1.083, 10.787, 5.859], [9.316, 8.806, 7.521], [1.817, 5.586, 2.555], [1.307, 3.663, 6.187], [0.503, 8.309, 10.417], [1.548, 7.251, 5.396], [5.492, 1.765, 3.816]], "Ti": [[7.463, 5.469, 8.397], [9.756, 7.19, 2.688], [6.593, 10.668, 0.423], [6.047, 7.777, 9.887], [6.502, 8.016, 6.865], [6.909, 5.74, 1.113], [3.638, 4.606, 4.562]]}}, "run_times": ["melt and quench on the learned potential PET-MAD-S 1.6 (with VASP's single points, to correct its pressure), 6 runs (98 to 102 atoms): 7,292 to 9,038 s each on 4 vCPUs (AMD EPYC).", "r²SCAN+rVV10 relaxation in VASP, 6 runs (98 to 102 atoms): 501 to 6,377 s each on 16 vCPUs (AMD EPYC, Intel Xeon).", "r²SCAN response to a field in VASP, 4 runs (98 to 102 atoms): 1,270 to 2,532 s each on 16 vCPUs (AMD EPYC, Intel Xeon).", "r²SCAN+rVV10 force constants in VASP, 4 runs (98 to 102 atoms): 548 to 680 s each on 16 vCPUs (AMD EPYC, Intel Xeon).", "r²SCAN+rVV10 elastic constants in VASP, 6 runs (98 to 102 atoms): 1,158 to 1,487 s each on 16 vCPUs (AMD EPYC, Intel Xeon).", "HSE06 levels in VASP, 4 runs (98 to 102 atoms): 323 to 544 s each on 16 vCPUs (AMD EPYC).", "r²SCAN optical spectrum in VASP, 4 runs (98 to 102 atoms): 634 to 1,005 s each on 16 vCPUs (AMD EPYC, Intel Xeon).", "r²SCAN response to a field in VASP (again, by damped steps, as the Born charges had missed their sum rule), 2 runs (102 atoms): 4,344 to 5,020 s each on 16 vCPUs (AMD EPYC)."]}